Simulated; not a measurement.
{"formula": "V4Mo3Ir", "space_group": "P4/mmm", "property": "electric field gradients and quadrupole couplings", "method": {"name": "r²SCAN", "program": "dft", "known_error": "These runs use's own PAW data, which differ from the ground state's."}, "notes": ["The gradients are for atoms at rest. Vzz is the tensor's principal value of largest size. A coupling is the size of eQVzz/h, for the isotope's tabulated quadrupole moment Q (Stone, IAEA, INDC(NDS)-0833, 2021). A site's number counts its element's sites in the structure's order.", "Spin–orbit coupling is left out, which can move the gradients at and beside Ir. In our tests it moved some heavy elements' by next to nothing, and Bi's in Bi₂Se₃ by over half."], "caution": "Some of these results are doubtful; see the notes after them.", "structure": {"cell": {"a": 4.3, "c": 6.096}, "sites": [["V", "4i", 0, 0.5, 0.2484], ["Mo", "1a", 0, 0, 0], ["Mo", "1b", 0, 0, 0.5], ["Mo", "1c", 0.5, 0.5, 0], ["Ir", "1d", 0.5, 0.5, 0.5]], "relaxed_in": "r²SCAN", "starting_structure": "a calculated one from the Alexandria database"}, "values": {"sites": {"V": {"Vzz_1e21_V_per_m2": 0.23, "asymmetry": 0.7, "isotope": "51V", "quadrupole_coupling_size_MHz": 0.288, "highest_NQR_line_MHz": 0.059}, "Mo1": {"Vzz_1e21_V_per_m2": 0.27, "asymmetry": 0.0, "isotope": "95Mo", "quadrupole_coupling_size_MHz": 0.144, "highest_NQR_line_MHz": 0.043}, "Mo2": {"Vzz_1e21_V_per_m2": -7.5, "asymmetry": 0.0, "isotope": "95Mo", "quadrupole_coupling_size_MHz": 3.99, "highest_NQR_line_MHz": 1.2}, "Mo3": {"Vzz_1e21_V_per_m2": 7.77, "asymmetry": 0.0, "isotope": "95Mo", "quadrupole_coupling_size_MHz": 4.13, "highest_NQR_line_MHz": 1.24}, "Ir": {"Vzz_1e21_V_per_m2": 1.76, "asymmetry": 0.0, "Vzz_axis": "along c", "isotope": "191Ir", "quadrupole_coupling_size_MHz": 34.7, "highest_NQR_line_MHz": 17.4}}}, "ground_state": {"method": "r²SCAN", "program": "dft", "energy_above_hull_meV_per_atom": 18, "magnetic_order": "none"}, "notes_on_the_results": {"notes": ["At Ir, a coarser mesh of k-points changes the gradient by 6%.", "By Löwdin's projections in the DFT code, Ir's d orbitals hold 7.85 electrons, and dxy + dx²−y² − (dxz + dyz)/2 − dz² is +0.03, with z along the axis of Vzz. These counts move charge from anions to cations, so they compare only between sites with like neighbours, and to about 0.03 electron. A positive imbalance makes Vzz more positive, but uneven p orbitals, which aren't counted, often outweigh it.", "The gradient at Ir is less sure than the known error says.", "At V, Mo1, Mo2 and Mo3, a coarser mesh of k-points may change the gradient by up to a quarter, or by 0.04 × 10²¹ V/m² where it is small."]}, "run_times": {"this_property": ["r²SCAN single point with electric field gradients (8 atoms, 3,528 k-points): 64 s on 4 vCPUs (Intel Xeon).", "r²SCAN single point with electric field gradients on a coarser k-mesh as a check (8 atoms, 1,694 k-points): 48 s on 4 vCPUs (Intel Xeon).", "r²SCAN single point (8 atoms, 768 k-points): 19 s on 4 vCPUs (AMD EPYC).", "Together these used 8.7 vCPU-minutes."]}}